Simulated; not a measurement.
{"formula": "NaSrI3", "space_group": "P-6", "property": "electric field gradients and quadrupole couplings", "method": {"name": "r²SCAN+rVV10", "program": "dft", "known_error": "In our tests on 74 crystals, 83 quadrupole couplings of various elements lay typically 10% from the measured ones, and within 25% four times in five, though small ones can be far off."}, "notes": ["The gradients are for atoms at rest. Vzz is the tensor's principal value of largest size. A coupling is the size of eQVzz/h, for the isotope's tabulated quadrupole moment Q (Stone, IAEA, INDC(NDS)-0833, 2021).", "Spin–orbit coupling is left out, which can move the gradients at and beside I. In our tests it moved some heavy elements' by next to nothing, and Bi's in Bi₂Se₃ by over half.", "The remaining notes are on the crystal's structure and ground state.", "The gap of a halide in r²SCAN+rVV10 is typically 25 to 35% too narrow, by our tests.", "With spin–orbit coupling a gap in r²SCAN+rVV10 is usually too narrow, so it needn't be nearer the real one than the gap without."], "caution": "The crystal's structure or ground state is in some doubt; see the notes after the results.", "values": {"sites": {"Na": {"Vzz_1e21_V_per_m2": -0.36, "asymmetry": 0.0, "isotope": "23Na", "quadrupole_coupling_size_MHz": 0.915, "highest_NQR_line_MHz": 0.458}, "Sr": {"Vzz_1e21_V_per_m2": -3.49, "asymmetry": 0.0, "isotope": "87Sr", "quadrupole_coupling_size_MHz": 25.7, "highest_NQR_line_MHz": 4.29}, "I": {"Vzz_1e21_V_per_m2": -9.6, "asymmetry": 0.0, "Vzz_axis": "at right angles to c", "isotope": "127I", "quadrupole_coupling_size_MHz": 160, "highest_NQR_line_MHz": 47.9}}}, "structure": {"cell": {"a": 7.636, "c": 4.225}, "sites": [["Na", "1a", 0, 0, 0], ["Sr", "1c", "1/3", "2/3", 0], ["I", "3k", 0.0096, 0.3307, 0.5]], "relaxed_in": "r²SCAN+rVV10", "starting_structure": "a calculated one from the Alexandria database"}, "ground_state": {"method": "r²SCAN+rVV10", "program": "dft", "energy_above_hull_meV_per_atom": 104, "magnetic_order": "none"}, "notes_on_the_results": {"notes": ["Among the atoms of I, Vzz lies along 3 different directions.", "By Löwdin's projections, I's p orbital along the axis of Vzz holds 1.87 electrons, and the two across it 1.81 each on average. These counts move charge from anions to cations, so they compare only between sites with like neighbours, and to about 0.03 electron. In our tests an imbalance of under 0.2 electron followed the gradient poorly.", "The remaining notes are on the crystal's structure and ground state.", "The crystal's relaxation moved far from the starting structure.", "Another structure of this formula, one built by analogy with a form of KSrI₃, in space group Cmcm, lies 63 meV per atom below the crystal."]}, "run_times": {"this_property": ["r²SCAN+rVV10 single point with electric field gradients (5 atoms, 225 k-points): 9 s on 4 vCPUs (AMD EPYC).", "r²SCAN+rVV10 single point (5 atoms, 225 k-points): 16 s on 4 vCPUs (Intel Xeon).", "Together these used 1.7 vCPU-minutes."]}}